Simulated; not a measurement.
{"material": "Pm-3m TmIn₃(100) on Fm-3m NdS(100)", "family": "joints between two conductors", "design": {"substrate": "NdS", "film": "TmIn3", "fit": 1}, "method": "One abrupt interface between two stoichiometric slabs in vacuum, at 0 K, with the film strained to the substrate. Indices are on the axes of each space group's standard setting. Each crystal was relaxed beforehand in r²SCAN+rVV10 in VASP. The learned potential PET-MAD ranked its faces and endings, and with D3 chose the arrangement, and but for magnetic metals and some other magnets set the film's thinning and inner displacements and each slab's far face, which DFT holds as they are. r²SCAN+rVV10 in our DFT code (PAW, 480 eV, dipole correction) relaxed up to 6 Å on each side of the interface, and the same atoms of each slab alone, for up to three pairs of endings. The values are those of the pair with the highest work of separation less the cost of its two cuts, which is the potential's less what the bare slabs gain in DFT.", "check_against_measurements": {"summary": "The works were compared with published values for 30 pairs. The 6 pairs of solid elements, whose values rest on estimated surface energies, were 0.27 J/m² off (root mean square), but the 24 of a metal on a carbide, nitride or boride, mostly measured as liquid drops and then raised by 28% (the median by which the solid metals' calculated surface energies exceed their liquids' measured surface tensions), were 1.3 J/m² too high on average, and their differences hardly beat predicting none (1.15 against 1.26 J/m²). The work functions of 41 faces, nearly all of elements, were 0.31 eV off, and 0.11 eV too low on average. Works between other compounds, and the distance, are unchecked. About a fifth of the library was added after this comparison: most of its magnets, ordered alloys and semimetals, every crystal of over 24 atoms, and those with Pr, Nd or a noble gas.", "properties": {"work of separation": {"bar": "missed, with an error in a change of 1.18 J/m², against a bar of 0.45 and 1.44 for predicting no change", "least_change_taken_as_resolved": "1.45 J/m²"}, "contact potential": {"bar": "missed, with an error in a change of 0.41 eV, against a bar of 0.30 and 0.82 for predicting no change", "least_change_taken_as_resolved": "0.45 eV"}}}, "warnings": ["The 4f electrons of Nd and Tm are held in the core, as for a trivalent atom, by pslibrary's PAW files with an added f projector that was set by agreement with VASP.", "Nothing tests how far the two crystals would react in time, or whether this interface could be grown. Other faces, endings or oxygen contents can give very different values."], "caution": "Some of these results are doubtful; see the notes after them.", "substrate": {"formula": "NdS", "space_group": "Fm-3m", "lattice_lengths_A": [5.735, 5.735, 5.735], "face": "(100)", "cells_in_the_ending": 1, "outer_planes_before_relaxing": "NdS, NdS at 2.9 Å", "on_the_relaxed_bare_face": "each element's outermost atom lies at a depth of 0.0 Å for S and 0.3 Å for Nd", "bare_work_function_eV": 2.28}, "film": {"formula": "TmIn3", "space_group": "Pm-3m", "lattice_lengths_A": [4.554, 4.554, 4.554], "face": "(100)", "cells_in_the_ending": 1, "outer_planes_before_relaxing": "In₂, TmIn at 2.3 Å", "on_the_relaxed_bare_face": "each element's outermost atom lies at a depth of 0.0 Å for In and 2.5 Å for Tm", "note": "The lattice lengths are the unstrained crystal's, and the bare levels the strained film's.", "bare_work_function_eV": 4.27}, "fit": "4 cells of TmIn₃(100) on 5 of NdS(100), with [001] along [01-3], in 82.2 Å² and 98 atoms; the film is strained by −0.4% and −0.4% in the plane and +0.5% along its normal", "values": {"work_of_separation_J_per_m2": 1.16, "shortest_distance_across_A": 3.25, "contact_potential_eV": 2.0}, "standard_errors": {}, "definitions": {"work_of_separation_J_per_m2": "The energy to part the interface into two relaxed slabs, with the film still strained.", "shortest_distance_across_A": "The shortest distance between an atom of the substrate and one of the film.", "contact_potential_eV": "The film's work function less the substrate's, on the bare faces that join."}, "search": ["the learned potential PET-MAD, with D3's dispersion, relaxed 32 placings of 2 pairs of endings, and has a work of separation of 1.21 J/m² for this one", "NdS ends, before relaxing and in one cell of its face, in NdS, NdS at 2.9 Å", "TmIn₃ ends, before relaxing and in one cell of its face, in In₂, TmIn at 2.3 Å", "the potential has no spin, and was given La in place of Nd and Y in place of Tm"], "other_endings": ["in the same DFT with TmIn₃ ending in TmIn, In₂ at 2.3 Å, which ranks 0.10 J/m² behind: contact potential +1.33 eV and work of separation 1.05 J/m², with a bare work function of 3.60 eV for TmIn₃ and In–S nearest across (its joined cell's furthest atom, of In, moved 0.43 Å)"], "bonding": "shortest distance across 3.25 Å (In–Nd, the film's atom first); contacts within 1.17 times their covalent radii and 0.7 Å of both atoms' shortest: In–Nd 14.6 per nm² at 3.25–3.52 Å", "structure": {"cell_A": [[4.056, 8.111, 0.0], [-8.111, 4.056, 0.0], [0.0, 0.0, 40.32]], "symbols": "Nd S Nd S Nd S Nd S Nd S Nd S Nd S Nd S Nd S Nd S Nd S Nd S Nd S Nd S Nd S Nd S Nd S Nd S Nd S Nd S Nd S Nd S Nd S Nd S Nd S Tm In In In Tm In In In Tm In In In Tm In In In Tm In In In Tm In In In Tm In In In Tm In In In Tm In In In Tm In In In Tm In In In Tm In In In", "substrate_atoms": 50, "positions_from_the_learned_potential_A": [[-4.06, 4.06, 6.91], [-2.03, 6.09, 6.65], [-2.03, 6.09, 9.72], [-4.06, 4.06, 9.74], [-4.06, 4.06, 12.68], [-2.03, 6.08, 12.68], [-2.03, 6.08, 15.62], [-4.05, 8.11, 15.73], [-4.05, 4.05, 19.31], [-2.03, 6.09, 18.47], [-4.06, 8.12, 6.91], [-2.03, 10.15, 6.65], [-2.03, 10.14, 9.72], [-4.06, 8.12, 9.74], [-4.06, 8.11, 12.68], [-2.03, 10.14, 12.68], [-2.02, 10.14, 15.62], [-4.05, 12.17, 15.73], [-4.09, 8.08, 18.9], [-2.01, 10.13, 18.47], [-0.0, 0.01, 6.91], [-6.08, 6.09, 6.65], [-6.08, 6.09, 9.72], [-0.0, 0.01, 9.74], [0.0, 0.0, 12.68], [-6.08, 6.08, 12.68], [-6.08, 6.08, 15.62], [0.0, 4.05, 15.73], [-4.02, 12.13, 18.9], [-6.08, 6.07, 18.47], [-0.0, 4.06, 6.91], [2.03, 6.09, 6.65], [2.03, 6.09, 9.72], [-0.0, 4.06, 9.74], [-0.0, 4.06, 12.68], [2.03, 6.08, 12.68], [2.03, 6.08, 15.61], [0.0, 8.11, 15.73], [-0.03, 4.09, 18.89], [2.03, 6.08, 18.47], [-0.0, 8.12, 6.91], [-2.03, 2.04, 6.65], [-2.03, 2.03, 9.72], [-0.0, 8.12, 9.74], [-0.0, 8.11, 12.68], [-2.03, 2.03, 12.68], [-2.03, 2.03, 15.62], [-4.05, 4.05, 15.7], [0.04, 8.14, 18.9], [-2.02, 2.03, 18.47], [2.03, 6.09, 33.53], [-3.04, 11.16, 33.67], [3.04, 8.12, 31.28], [-4.05, 9.13, 31.28], [2.04, 6.08, 28.93], [-3.03, 11.15, 28.93], [3.12, 8.09, 26.63], [-4.07, 9.04, 26.63], [2.03, 6.08, 24.43], [-3.04, 11.15, 24.25], [2.72, 8.19, 21.91], [-3.98, 9.46, 21.91], [0.0, 2.03, 33.53], [-5.07, 7.1, 33.67], [1.02, 4.06, 31.28], [-6.08, 5.07, 31.28], [0.01, 2.03, 28.93], [-5.06, 7.1, 28.93], [0.93, 4.08, 26.63], [-6.03, 5.15, 26.6], [0.0, 2.02, 24.32], [-5.07, 7.1, 24.25], [1.34, 3.98, 21.91], [-6.27, 4.79, 21.84], [-2.03, 8.11, 33.53], [1.02, 9.13, 33.67], [-1.01, 10.14, 31.28], [0.0, 7.1, 31.28], [-2.02, 8.11, 28.93], [1.02, 9.13, 28.93], [-1.09, 10.19, 26.6], [0.03, 7.18, 26.63], [-2.02, 8.11, 24.32], [1.02, 9.12, 24.25], [-0.73, 9.94, 21.84], [-0.07, 6.78, 21.92], [-4.05, 4.06, 33.53], [-1.01, 5.07, 33.67], [-3.04, 6.09, 31.28], [-2.02, 3.04, 31.28], [-4.05, 4.06, 28.93], [-1.01, 5.07, 28.93], [-2.96, 6.04, 26.6], [-2.07, 2.96, 26.6], [-4.05, 4.06, 24.27], [-1.01, 5.07, 24.25], [-3.32, 6.29, 21.84], [-1.82, 3.32, 21.83]], "relaxed_positions_A": [[-4.06, 4.06, 6.91], [-2.03, 6.09, 6.65], [-2.03, 6.09, 9.72], [-4.06, 4.06, 9.74], [-4.06, 4.06, 12.68], [-2.03, 6.08, 12.68], [-2.03, 6.08, 15.56], [-4.05, 8.11, 15.64], [-4.05, 4.05, 19.14], [-2.04, 6.1, 18.36], [-4.06, 8.12, 6.91], [-2.03, 10.15, 6.65], [-2.03, 10.14, 9.72], [-4.06, 8.12, 9.74], [-4.06, 8.11, 12.68], [-2.03, 10.14, 12.68], [-2.03, 10.14, 15.56], [-4.06, 12.17, 15.64], [-4.11, 8.07, 18.73], [-2.01, 10.12, 18.36], [-0.0, 0.01, 6.91], [-6.08, 6.09, 6.65], [-6.08, 6.09, 9.72], [-0.0, 0.01, 9.74], [0.0, 0.0, 12.68], [-6.08, 6.08, 12.68], [-6.08, 6.08, 15.56], [0.0, 4.05, 15.64], [-4.01, 12.1, 18.73], [-6.1, 6.06, 18.36], [-0.0, 4.06, 6.91], [2.03, 6.09, 6.65], [2.03, 6.09, 9.72], [-0.0, 4.06, 9.74], [0.0, 4.06, 12.68], [2.03, 6.08, 12.68], [2.03, 6.08, 15.58], [0.0, 8.11, 15.64], [-0.04, 4.11, 18.73], [2.03, 6.08, 18.39], [-0.0, 8.12, 6.91], [-2.03, 2.04, 6.65], [-2.03, 2.03, 9.72], [-0.0, 8.12, 9.74], [0.0, 8.11, 12.68], [-2.03, 2.03, 12.68], [-2.02, 2.03, 15.56], [-4.05, 4.05, 15.63], [0.06, 8.15, 18.73], [-2.01, 2.04, 18.36], [2.03, 6.09, 33.24], [-3.04, 11.16, 33.38], [3.04, 8.12, 30.99], [-4.06, 9.13, 30.99], [2.03, 6.08, 28.64], [-3.04, 11.15, 28.64], [3.11, 8.09, 26.4], [-4.08, 9.06, 26.4], [2.03, 6.08, 24.19], [-3.05, 11.15, 24.03], [2.73, 8.18, 21.68], [-3.98, 9.44, 21.68], [-0.0, 2.03, 33.24], [-5.07, 7.1, 33.38], [1.01, 4.06, 30.99], [-6.08, 5.07, 30.99], [0.0, 2.03, 28.64], [-5.07, 7.1, 28.64], [0.95, 4.08, 26.4], [-6.04, 5.14, 26.37], [0.0, 2.03, 24.1], [-5.07, 7.11, 24.03], [1.33, 3.98, 21.68], [-6.25, 4.79, 21.64], [-2.03, 8.11, 33.24], [1.01, 9.13, 33.38], [-1.02, 10.14, 30.99], [-0.0, 7.1, 30.99], [-2.02, 8.11, 28.64], [1.02, 9.12, 28.64], [-1.08, 10.17, 26.38], [0.03, 7.17, 26.4], [-2.03, 8.11, 24.1], [1.02, 9.11, 24.03], [-0.73, 9.97, 21.64], [-0.07, 6.78, 21.68], [-4.06, 4.06, 33.24], [-1.01, 5.07, 33.38], [-3.04, 6.09, 30.99], [-2.03, 3.04, 30.99], [-4.05, 4.06, 28.64], [-1.01, 5.07, 28.64], [-2.97, 6.05, 26.38], [-2.06, 2.97, 26.38], [-4.05, 4.06, 24.11], [-1.0, 5.07, 24.03], [-3.32, 6.25, 21.64], [-1.85, 3.32, 21.64]], "largest_force_eV_per_A": 0.045}, "notes_on_the_results": {"known_limit": "Where our DFT code holds a lanthanide's 4f shell in the core, it uses pslibrary's PAW files with an added f projector. That projector was set by agreement with VASP, so a repeat in VASP isn't wholly independent. "}, "run_times": ["structure search with the learned potential PET-MAD and D3 (98 atoms): 94 s on 16 vCPUs (Intel Xeon).", "r²SCAN+rVV10 relaxation of a slab in our DFT code, 5 runs (48 to 98 atoms): 100 to 402 s each on 16 vCPUs (Intel Xeon).", "r²SCAN+rVV10 single point of a slab in our DFT code, 5 runs (48 to 98 atoms): 35 to 249 s each on 16 vCPUs (Intel Xeon)."]}